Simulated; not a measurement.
{"formula": "SrCa2HgF8", "space_group": "Pmmm", "property": "relaxed structure and formation energy", "method": {"name": "r²SCAN", "program": "dft", "known_error": "On oxides and halides in our tests, it missed measured formation enthalpies by 0.07 eV per atom and volumes by 1% on average. Its competing phases and elements may have used any of our builds. Put on one zero, their energies agreed within 0.13 meV per atom in nine of ten, but about one magnetic run in fifty ended in another state."}, "notes": ["A learned potential took the relaxation's first steps, and DFT finished it. No distortion of lower symmetry was looked for, except any that an order of spins or orbitals brings, so the crystal may be unstable against one.", "The values with spin–orbit coupling rest on a further run, with no atom moved. All the others leave it out.", "The hull is built from a list of measured and predicted phases of these elements, in the same method. Most of those were relaxed by a learned potential and then loosely by DFT, which in a few left the potential's cell as it was.", "A label such as F1 counts that element's sites, in the structure's order.", "Our list of phases has no other structure of this formula, so none was compared.", "The gap of a halide in r²SCAN is typically 25 to 35% too narrow, by our tests.", "With spin–orbit coupling a gap in r²SCAN is usually too narrow, so it needn't be nearer the real one than the gap without."], "structure": {"cell": {"a": 3.93, "b": 5.586, "c": 7.826}, "sites": [["Sr", "1a", 0, 0, 0], ["Ca", "2t", 0.5, 0.5, 0.2541], ["Hg", "1c", 0, 0, 0.5], ["F", "2o", 0.5, 0.2642, 0], ["F", "2p", 0.5, 0.2547, 0.5], ["F", "4u", 0, 0.2601, 0.256]], "relaxed_in": "r²SCAN", "before_relaxation": {"source": "a calculated one from the Alexandria database", "space_group": "Pmmm", "cell": {"a": 3.987, "b": 5.664, "c": 7.935}, "sites": [["Sr", "1a", 0, 0, 0], ["Ca", "2t", 0.5, 0.5, 0.2533], ["Hg", "1c", 0, 0, 0.5], ["F", "2o", 0.5, 0.2633, 0], ["F", "2p", 0.5, 0.2556, 0.5], ["F", "4u", 0, 0.2609, 0.2547]]}}, "values": {"formation_energy_eV_per_atom": -3.576, "energy_above_hull_meV_per_atom": 10, "cohesive_energy_eV_per_atom": 4.7, "band_gap_eV": 3.88, "gap_is_direct": true, "least_direct_gap_eV": 3.88, "density_g_per_cm3": 5.03, "volume_Å3_per_atom": 14.32, "magnetic_order": "none", "formation_energy_with_spin_orbit_eV_per_atom": -3.57, "band_gap_with_spin_orbit_eV": 3.69, "least_direct_gap_with_spin_orbit_eV": 3.69, "dimensions_of_bonding": 3, "is_polar": false, "nearest_neighbours_Å": {"Ca–F": 2.36, "Hg–F": 2.4, "Sr–F": 2.46}, "neighbours": {"Sr": "8 F (4 at 2.46 and 4 at 2.47 Å) [SrF₈ cube]", "Ca": "8 F (2 at 2.36 and 6 at 2.38 Å) [CaF₈ cube]", "Hg": "8 F (4 at 2.40 and 4 at 2.43 Å) [HgF₈ cube]", "F1": "2 Ca at 2.38 Å and 2 Sr at 2.46 Å", "F2": "2 Ca at 2.36 Å and 2 Hg at 2.43 Å", "F3": "2 Ca at 2.38 Å, 1 Hg at 2.40 Å and 1 Sr at 2.47 Å"}, "shortest_distances_of_other_pairs_Å": {"Ca–Ca": 3.85, "Sr–Hg": 3.91, "Ca–Hg": 3.92, "Sr–Sr": 3.93, "Hg–Hg": 3.93, "Sr–Ca": 3.95}, "lowest_mixture_of_other_formulas": [{"formula": "CaF2", "space_group": "Fm-3m", "share_of_atoms": 0.438, "formation_energy_eV_per_atom": -4.245, "structure_is_from": "the Materials Project"}, {"formula": "CaHg4F10", "space_group": "I4/m", "share_of_atoms": 0.312, "formation_energy_eV_per_atom": -2.14, "structure_is_by_analogy": true}, {"formula": "SrF2", "space_group": "Fm-3m", "share_of_atoms": 0.25, "formation_energy_eV_per_atom": -4.24, "structure_is_from": "the Materials Project"}], "energy_above_that_mixture_meV_per_atom": 10}, "notes_on_the_results": {"notes": ["Through its 8 F, Sr shares edges with 2 Sr, 8 Ca and 2 Hg. Through its 8 F, Ca shares edges with 4 Sr, 4 Ca and 4 Hg. Through its 8 F, Hg shares edges with 2 Sr, 8 Ca and 2 Hg.", "The formation energy is relative to fcc Sr (ferromagnetic in r²SCAN, unlike the real metal; the moments lower that metal by about 8 meV per Sr atom), fcc Ca, solid Hg and F₂ molecules.", "No moments survive from a start with parallel spins.", "The band gap is direct, at Γ."]}, "run_times": {"relaxation_and_ground_state": ["The learned potential PET-MAD, first guess at the structure, which DFT may not use (12 atoms): 13 s on 4 vCPUs (AMD EPYC).", "r²SCAN single point, 2 runs (12 atoms): 4 s (36 k-points) and 6 s (48 k-points, spin-polarised) on 4 vCPUs (AMD EPYC).", "r²SCAN relaxation (12 atoms, 48 k-points, 7 steps): 22 s on 4 vCPUs (Intel Xeon).", "r²SCAN relaxation (12 atoms, 210 k-points, 2 steps): 8 s on 16 vCPUs (Intel Xeon).", "r²SCAN single point with band energies, 2 runs (12 atoms, 48 k-points): 4 s (bands at 4 k-points) and 12 s (bands at 87 k-points) on 4 vCPUs (AMD EPYC).", "r²SCAN+SOC single point with band energies, 2 runs (12 atoms, 36 k-points): 9 s (bands at 10 k-points) and 9 s (with a search for the band edges over many further k-points) on 16 vCPUs (Intel Xeon).", "Together these used 11 vCPU-minutes."]}}